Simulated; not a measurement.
{"formula": "SnWO4", "space_group": "Pnna", "property": "elastic stiffness", "method": {"name": "r²SCAN, from the stresses under strains of about 1% with the atoms relaxed, at 0 K", "program": "dft", "known_error": "In our tests of r²SCAN on semiconductors and insulators without moments, the bulk modulus was typically 6% from the measured one (167 crystals), and the shear modulus 4%, mostly too high (57)."}, "notes": ["The constants are the independent ones, in Voigt's notation, with x along a and y in the plane of a and b.", "The first three moduli are a polycrystal's, as Hill's means of Reuss's and Voigt's bounds, and they give the sound speeds and the Debye temperature. The hydrostatic bulk modulus is a single crystal's, in the limit of zero pressure. The minimum conductivity is Cahill's estimate of what vibrations alone would carry in the same solid fully disordered, at high temperature, and isn't the crystal's.", "An elastically stable crystal can still have unstable vibrations.", "The values leave out spin–orbit coupling.", "The remaining notes are on the crystal's structure and ground state.", "The gap in r²SCAN is typically 20 to 30% too narrow, by our tests."], "values": {"bulk_modulus_GPa": 82.1, "shear_modulus_GPa": 43.7, "young_modulus_GPa": 111, "poisson_ratio": 0.27, "elastically_stable": true, "elastic_constants_GPa": {"C11": 148, "C12": 39.3, "C13": 45.4, "C22": 180, "C23": 59.4, "C33": 129, "C44": 66.2, "C55": 30.6, "C66": 30.0}, "density_g_per_cm3": 7.36, "hydrostatic_bulk_modulus_GPa": 81.5, "bulk_modulus_bounds_GPa": [81.5, 82.8], "shear_modulus_bounds_GPa": [41.2, 46.2], "universal_anisotropy_index": 0.63, "bulk_over_shear_modulus": 1.88, "young_moduli_along_x_y_z_GPa": [130, 150, 102], "linear_compressibilities_along_x_y_z_per_TPa": [4.5, 2.99, 4.79], "longitudinal_sound_speed_km_per_s": 4.37, "transverse_sound_speed_km_per_s": 2.44, "mean_sound_speed_km_per_s": 2.71, "debye_temperature_K": 337, "minimum_lattice_thermal_conductivity_W_per_m_K": 0.89}, "measured": ["The measured bulk modulus is 73.6 ± 5.6 GPa, at room temperature, by high-pressure x-ray diffraction, on a powder (Diaz-Anichtchenko et al., arXiv:2506.04930, 2025).", "Crystals usually soften as they warm, so a modulus that is measured at room temperature tends to lie below the true one at 0 K.", "Measured: bulk modulus 73.6 GPa (synchrotron powder XRD in a diamond-anvil cell)."], "structure": {"cell": {"a": 5.629, "b": 11.713, "c": 5.017}, "sites": [["Sn", "4c", 0.25, 0, 0.2132], ["W", "4d", 0.6616, 0.25, 0.25], ["O", "8e", 0.0965, 0.1049, 0.8988], ["O", "8e", 0.1311, 0.7036, 0.999]], "relaxed_in": "r²SCAN", "starting_structure": "a measured one from the Crystallography Open Database"}, "ground_state": {"method": "r²SCAN", "program": "dft", "energy_above_hull_meV_per_atom": 2, "magnetic_order": "none"}, "run_times": {"this_property": ["r²SCAN relaxation in a fixed cell for the elastic constants, 7 runs (24 atoms, 60 k-points): from 23 s (3 steps) to 2.0 min (8 steps) on 16 vCPUs, summing to 8.1 min."]}}